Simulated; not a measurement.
{"defect": "a dangling bond on N, backed by three Ga", "passivant": "O in place of the N", "place": "1.3 Å into the GaN from interface 2, the N face, (000-1), of GaN under Al₂O₃", "stack": "Al₂O₃ on GaN(0001)", "series": ["one dangling bond's passivants (at H167, a dangling bond on N, backed by three Ga) in a stack of Al₂O₃ on GaN(0001), by the passivant", "O in place of the N on the dangling bonds in a stack of Al₂O₃ on GaN(0001)", "O in place of the X (X is the site's own atom), at the dangling bond that H167 leaves in a stack of Al₂O₃ on Al₀.₂₅Ga₀.₇₅N(0001), and in stacks of the same bonding, by the channel's share of Al"], "model": "The clean cell has 285 atoms and is 11.5 × 11.5 Å in the plane. It repeats 13 Å of GaN and 11 Å of amorphous Al₂O₃, with no vacuum. The cell is a periodic stack of 13 Å of GaN(0001), at its own r²SCAN lattice in the plane, and 11 Å of amorphous Al₂O₃, of about 3.2 g/cm³. The channel's two faces have 14 Ga–O, 12 N–Al, 3 N–H and 1 Ga–H bonds. The film has just enough oxygen to close every shell. The learned potentials NEP89 and PET-MAD melted the film and cooled it over about 110 ps, with restraints that kept the faces' chosen bonds, the layers and a small dipole, and hindered its crystallising. It was chosen from several such quenches for a clean gap and a weak field in the channel, in r²SCAN. r²SCAN made and undid 24 defects in it, to let it settle, and relaxed its atoms and its period. A real interface has many local structures, and this is only one model. The disorder of so small a cell leaves a built-in field of about 0.9 V/nm in the film, in HSE06, which shifts its levels with depth. The Al₂O₃ has partly ordered, following the crystal, with its O in five planes, so it is no true glass, though its band edges are taken as the glass's.", "method": "Plane-wave PAW DFT in our DFT code, with waves that fade out about a cutoff of 510 eV and end at 561, the one k-point (¼, ¼, ¼) and 0.01 eV of Gaussian smearing. The meta-GGA r²SCAN and the screened hybrid HSE06 each relaxed all the atoms, at a fixed lattice. The learned potential PET-MAD, which knows no charge, relaxed 11 starts of the bare defect and 16 with the passivant, and proposed their forms. Rough neutral single points, and then the relaxed states' orbitals, suggested which charges could be stable with the Fermi level between about -1.5 and 4.0 eV on HSE06's scale below. No charge past ±4 was tried, nor past ±2 in a cell that differs from the clean one only by an O atom or an added H. r²SCAN relaxed the likeliest forms, and any that were built by rule, with the charge +1, 0 or −1 when bare and +2, +1 or 0 with the passivant. HSE06 relaxed the lowest of them, and further starts. Each charge's lowest state was then solved again with a free spin and a search for lower electronic states. A charge counts only if it stays at the defect, and its periodic images are removed by this study's own solution of Komsa and Pasquarello's model for layered dielectrics. The single points are only of the charges that HSE06 holds. So small a cell can't show a shallow level. A layer's band edges are calculated apart, in the same functional on a k-mesh, and lined up by the potential at its inner atoms. They are the bulk material's, and lack a thin layer's confinement, though a monolayer's are those of the lone sheet. A crystal's have r²SCAN's shift from spin–orbit coupling, which nothing else has, and a glass's lie in the tails of its bands. No energy has vibrations or temperature.", "known_errors": "Against 10 measured activation energies of H₂'s reaction with dangling bonds and of the H's loss, with zero-point terms, HSE06 was 0.35 eV off on average (16% of their size). That missed our marks, but beat predicting no change between like cases. The others' mean misses were: HISS 0.36 eV (17%), r²SCAN 0.39 eV (18%). At the Si and Ge of a channel, its barriers counted from H₂ in the gas were on average 0.33 eV too low (21%), and its energies to free an H atom 0.48 eV too high (18%). Some of the measured barriers count from H₂ dissolved in the oxide, which could move that first error by 0.1 eV (6%) either way. Those are all in Si, SiGe, SiC or SiO₂, and no other material's, passivant's or step's energy was checked. r²SCAN's anharmonic X–H stretches were on average 2.6% from 12 measured ones, some of them on free surfaces. That failed our check, as it did no better between like cases than predicting no change. Against 10 measured levels of dangling bonds at Si and SiC under SiO₂, HSE06 was 0.58 eV off on average (28% of the gap). That failed our check, as it did no better between like cases than predicting no change. On Si its +1/0 levels were on average 0.31 eV too low (28%), and its 0/−1 levels 0.13 eV too high (12%). On SiC those of a C adatom over a second-layer C, which may not be the measured centre, were 2.01 eV too high (62%). On the hollow site, which was tried afterwards, its +1/0 level was 0.43 eV too low (13%), and its 0/−1 level 0.92 eV too high (28%). Against 46 measured levels of main-group defects in bulk crystals, placed in the middle of such stacks' channels, HSE06 gave a value for 43, and was 0.13 eV off on average (7% of the gap). That missed our marks, but beat predicting no change between like cases. Against 24 measured levels of transition metals placed likewise, HSE06 was 0.18 eV off on average (13% of the gap). That passed our check. Against 9 measured levels in insulators, which are less surely assigned, HSE06 gave a value for 7, and was 0.54 eV off on average (8% of the insulator's calculated gap), mostly too low. That missed our marks, but beat predicting no change between like cases. Against 36 measured valence offsets at insulators, HSE06 was 0.73 eV off on average (36% of their size), mostly too low. That missed our marks, but beat predicting no change between like cases. HSE06's isotropic hyperfine couplings were a median of 22% from 9 measured ones. That missed our marks, but beat predicting no change between like cases. This stack's HSE06 barrier for holes from GaN into amorphous Al₂O₃, at its (0001) face, is 0.65 eV (60%) under the median of 5 laboratories' measurements, which span 1.4 eV. This stack's HSE06 barrier for holes from GaN into amorphous Al₂O₃, at its (000-1) face, is 0.56 eV (28%) under one laboratory's measurement. This stack's HSE06 barrier for electrons from GaN into amorphous Al₂O₃, at its (0001) face, is 0.40 eV (18%) under one laboratory's measurement. A 4×4 k-mesh moved r²SCAN's formation energies of seven defects by up to 0.03 eV (about 1%) in a stack on Si that is 12 Å wide, and a Si vacancy's by 0.18 eV (about 5%) in one of 11 Å. The search for forms had one round unless the method says two, and it can miss a lower one, above all in a glass. After one round, a harder search put some charge over 0.1 eV lower in r²SCAN in 18 of 70 random defects, by 0.55 eV on average (19% of those formation energies) and up to 1.3. After two, a third round did so in 8 of 50 others, by 0.47 eV on average (23% of those formation energies) and up to 1.0. A state with fewer than two unpaired electrons had our DFT code's light search for lower electronic states, and its standard one lowered none of 180 such states. In 139 defects, VASP's r²SCAN levels on the same structures differed by 0.02 eV on average (0.8% of the first layer's HSE06 gap). In 73 cases drawn at random, a wider search from another seed found a passivated form over 0.1 eV lower in r²SCAN for 21, by up to 3.44 eV (74% of its binding energy). In 69 cases, VASP's r²SCAN binding energy on the same structures differed by 0.03 eV on average (0.5%).", "notes": ["With the passivant: None of the other charges that were tried gave HSE06 a deep level in that range. This cell can't show a shallow level."], "conventions": "Edges, levels and orbitals count from each functional's own valence edge of GaN, where that layer comes nearest to the bare defect. A built-in field makes that edge vary with depth, which moves any energy that changes the charge. A binding energy is what it takes to remove the passivant, and a reaction energy is negative where passivation gives energy off. An energy at an edge or at mid-gap has the Fermi level there in GaN, and each defect in its lowest held charge. Atoms keep their numbers in the clean stack, added ones follow those, and z runs across the layers. Each near atom is at its periodic image nearest the defect, so a bond may cross the cell's edge. An IAO charge is an atom's charge in our DFT code's intrinsic atomic orbitals.", "band_edges_eV": {"HSE06": {"GaN": {"valence": 0.0, "conduction": 3.21}, "amorphous Al₂O₃": {"valence": -1.45, "conduction": 3.98}}, "HISS": {"GaN": {"valence": 0.0, "conduction": 4.06}, "amorphous Al₂O₃": {"valence": -1.72, "conduction": 4.79}}, "TASK": {"GaN": {"valence": 0.0, "conduction": 3.11}, "amorphous Al₂O₃": {"valence": -1.28, "conduction": 4.83}}, "r²SCAN": {"GaN": {"valence": 0.0, "conduction": 2.36}, "amorphous Al₂O₃": {"valence": -1.18, "conduction": 3.19}}, "G₀W₀ from HSE06, in the bulk crystal, on HSE06's scale, with no like correction to the defect's levels": {"known_error": "G₀W₀'s edges aren't shown to be better than the hybrids'. It has no vertex terms or vibrations, its gap of Si is 1.41 eV, or 26% over the 1.12 measured at room temperature, and a start from r²SCAN made seven crystals' gaps 6 to 15% narrower.", "GaN": {"valence": -0.8, "conduction": 3.11}}}, "reaction_energy_at_mid-gap_eV": {"exchanging atoms with O₂ molecules and N₂ molecules": {"HSE06": -4.19, "HISS": -4.25, "r²SCAN": -4.01}}, "effect on the gap of GaN": {"bare, it has a deep level in the gap; with the passivant, it is neutral across the gap": ["HSE06", "HISS", "r²SCAN"]}, "lowest_held_charges_as_the_Fermi_level_rises_through_that_gap": {"bare": {"HSE06": ["0", "−1"], "HISS": ["0", "−1"], "TASK": ["0", "−1"], "r²SCAN": ["0", "−1"]}, "passivated": {"HSE06": ["0"], "HISS": ["0"], "r²SCAN": ["0"]}}, "charge_transition_levels_eV": {"bare": {"0/−1": {"HSE06": 1.35, "HISS": 1.79, "TASK": 0.79, "r²SCAN": 0.83}}, "passivated": "No deep level was found."}, "agreement_of_the_functionals": {"all_give_the_reaction_with_the_elements_one_sign": true, "all_give_one_effect_on_the_gap": true}, "bare_at_mid-gap_in_HSE06": [{"charge": "−1", "net_spin_moment_mu_B": 0, "atoms": [{"atom": "N4", "bonds_angstrom": {"Ga19": 1.86, "Ga22": 1.861, "Ga18": 1.862}, "bond_angles_degrees": [112.7, 112.9, 113.1], "iao_charge": -0.92, "iao_charge_in_the_clean_stack": -0.82}], "largest_move_of_a_host_atom_angstrom": {"within 5 Å": 0.09, "beyond": 0.07}, "localised_orbitals": [{"eV": 0.82, "spin": "both", "filling": 1.0, "share_on_the_near_atoms": 0.91, "largest_shares": {"N4": 0.63}}], "included_correction_for_periodic_images_eV": 0.11}], "passivated_in_HSE06": [{"charge": "0", "net_spin_moment_mu_B": 0, "atoms": [{"atom": "O286", "bonds_angstrom": {"Ga19": 1.908, "Ga22": 1.911, "Ga18": 1.913}, "bond_angles_degrees": [114.9, 115.2, 115.4], "iao_charge": -0.74}], "new_bonds_angstrom": {"Ga18–O286": 1.91, "Ga19–O286": 1.91, "Ga22–O286": 1.91}, "largest_move_of_a_host_atom_angstrom": {"within 5 Å": 0.02, "beyond": 0.01}, "included_correction_for_periodic_images_eV": 0.0, "near_atoms_angstrom": {"O286": [0.0, 0.0, 0.0], "Ga19": [-1.33, 1.29, 0.44], "Ga22": [1.79, 0.51, 0.43], "Ga18": [-0.45, -1.81, 0.41], "Ga49": [-0.01, -0.01, 2.99], "N37": [1.76, 0.51, 2.36], "N33": [-0.45, -1.8, 2.35], "N34": [-1.33, 1.28, 2.38], "N5": [-0.88, 3.01, -0.36], "N8": [3.05, -0.79, -0.23], "N13": [-2.19, -2.26, -0.27], "N3": [0.84, -3.03, -0.32], "N14": [-3.1, 0.77, -0.11], "N9": [2.21, 2.3, -0.21], "O264": [-2.06, -0.37, -2.53], "O242": [0.69, 1.98, -2.62], "O245": [1.71, -1.56, -2.79]}}], "charges_tried_and_not_held_with_the_passivant": {"HSE06": {"+1": "a hole lay in the stack's own filled states, wholly or in part"}, "r²SCAN": {"+2": "a hole lay in the stack's own filled states, wholly or in part", "+1": "a hole lay in the stack's own filled states, wholly or in part"}}, "run_times": ["r²SCAN relaxation in our DFT code, 11 runs (284 to 285 atoms): 73 to 315 s each on 16 vCPUs (AMD EPYC, Intel Xeon).", "search of the defect's forms with the learned potential PET-MAD, 2 runs (284 atoms): 129 to 193 s each on 16 vCPUs (AMD EPYC, Intel Xeon).", "r²SCAN single point with a search for lower states in our DFT code, 4 runs (284 to 285 atoms): 127 to 228 s each on 16 vCPUs (AMD EPYC, Intel Xeon).", "r²SCAN rough single points on the proposed forms in our DFT code, 3 runs (284 atoms): 76 to 218 s each on 16 vCPUs (AMD EPYC, Intel Xeon).", "HSE06 relaxation in our DFT code, 4 runs (284 to 285 atoms): 340 to 743 s each on 16 vCPUs (AMD EPYC).", "HSE06 single point with a search for lower states in our DFT code (285 atoms): 611 s on 32 vCPUs (AMD EPYC).", "HSE06 relaxation in our DFT code, 2 runs (284 atoms): 369 to 545 s each on 32 vCPUs (AMD EPYC).", "HSE06 single point with a search for lower states in our DFT code, 3 runs (284 atoms): 36 to 45 s each on one H200.", "HISS single point with a search for lower states in our DFT code, 2 runs (284 atoms): 52 to 55 s each on one H200.", "HISS single point with a search for lower states in our DFT code (285 atoms): 607 s on 32 vCPUs (AMD EPYC).", "TASK single point with a search for lower states in our DFT code, 3 runs (284 to 285 atoms): 132 to 219 s each on 16 vCPUs (AMD EPYC).", "HSE06 single point with a search for lower states in our DFT code (284 atoms): 38 s on one H100.", "HISS single point with a search for lower states in our DFT code (284 atoms): 55 s on one H100."]}